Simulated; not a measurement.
{"formula": "Rb2ZnBr4", "space_group": "P2_1/c", "property": "surface energy and band edges", "of": {"face": "(1 0 -1)", "termination": "half a plane of Br, with half a plane of Br at 0.43 Å, Br at 1.73 Å, Rb at 1.90 Å, RbBr at 2.00 Å, 2 Zn at 2.11 Å, RbBr at 2.22 Å, Rb at 2.32 Å, Br at 2.49 Å and 2 Br at 3.76 Å beneath it as cut"}, "method": {"name": "r²SCAN+rVV10 on a slab", "program": "dft"}, "notes": ["The cut isn't flat, but goes round some atoms.", "The cut breaks 14.2 Rb–Br (3.40 to 4.29 Å) bonds per nm², for the two new faces together.", "The slab is bare and stoichiometric. A learned potential (PET-OMat) chose its cut and starting positions, from which r²SCAN+rVV10 relaxed it, with its middle held.", "The remaining notes are on the crystal's structure and ground state.", "The gap of a halide in r²SCAN+rVV10 is typically 25 to 35% too narrow, by our tests."], "caution": "Some of these results are doubtful; see the notes after them.", "values": {"surface_energy_J_per_m2": null, "ionisation_energy_eV": null, "electron_affinity_eV": null}, "structure": {"cell": {"a": 7.487, "b": 9.576, "c": 15.439, "beta": 120.88}, "sites": [["Rb", "4e", 0.1035, 0.0104, 0.3253], ["Rb", "4e", 0.3409, 0.1186, 0.1065], ["Zn", "4e", 0.3272, 0.7246, 0.0777], ["Br", "4e", 0.1012, 0.6875, 0.6332], ["Br", "4e", 0.2169, 0.6691, 0.4165], ["Br", "4e", 0.344, 0.0241, 0.5813], ["Br", "4e", 0.3304, 0.1897, 0.8041]], "relaxed_in": "r²SCAN+rVV10", "starting_structure": "a calculated one from the Materials Project", "slab": {"atoms": 84, "thickness_A": 22.4, "surface_cell": {"a": 9.58, "b": 13.26, "gamma": 90.0}}}, "ground_state": {"method": "r²SCAN+rVV10", "program": "dft", "energy_above_hull_meV_per_atom": 0, "magnetic_order": "none"}, "notes_on_the_results": {"notes": ["More than 3.5 Å below the face, neighbouring atoms move 0.5 Å against each other as the slab relaxes, so it may no longer be a piece of this crystal. So its figures are unreliable, and none is given as a value."], "on_the_method": {"known_error": "None applies, since it gives no value."}}, "run_times": {"this_property": ["The learned potential PET-OMat, first guess at the structure, which DFT may not use (28 atoms): 13 s on 4 vCPUs (AMD EPYC).", "The learned potential PET-OMat, screening and relaxations of candidate slabs, 3 runs (at most 128 atoms): from 87 s (1 face) to 9.0 min (13 faces) on 16 vCPUs, summing to 13 min.", "r²SCAN+rVV10 relaxation in a fixed cell, 7 runs (cell with vacuum): from 41 s (28 atoms, 6 k-points, 5 steps) to 1.7 min (84 atoms, 4 k-points, 6 steps) on 16 vCPUs, summing to 7.7 min.", "r²SCAN+rVV10 single point, 10 runs: from 9 s (28 atoms, 18 k-points) to 75 s (84 atoms, 6 k-points, cell with vacuum) on 16 vCPUs (AMD EPYC), summing to 4.4 min.", "r²SCAN+rVV10 single point (28 atoms, 4 k-points, cell with vacuum): 34 s on 4 vCPUs (AMD EPYC).", "r²SCAN+rVV10 single point with band energies, 4 runs: from 7 s (28 atoms, 12 k-points, bands at 1 k-point) to 3.5 min (84 atoms, 6 k-points, bands at 12 k-points, cell with vacuum) on 16 vCPUs, summing to 7.5 min.", "r²SCAN+rVV10 single point with band energies (28 atoms, 6 k-points, bands at 1 k-point): 16 s on 4 vCPUs (AMD EPYC).", "HSE06 single point (28 atoms, 6 k-points): 24 s on 32 vCPUs (Intel Xeon).", "HSE06 single point (28 atoms, 4 k-points, cell with vacuum): 43 s on 16 vCPUs (AMD EPYC).", "Together these used 9.2 vCPU-hours.", "These runs were for 4 cuts of its faces together."]}}